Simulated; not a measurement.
{"formula": "C24H36N2NiO8", "space_group": "P1", "property": "orbital make-up of the electronic states", "method": {"name": "r²SCAN+rVV10, with Löwdin's projections of the states", "program": "our DFT code", "known_error": "In our tests on 61 crystals, our DFT code and VASP agreed within 0.05 eV on a centre and 1 point on a share nine times in ten, but another choice of orbitals often changes a share by 10 to 60% of itself, and typically moves a centre by 0.1 eV, or by 0.3 for an early metal's d and 0.7 for a metal's p."}, "notes": ["Our DFT code projects the states on free atoms' orbitals, made orthogonal by Löwdin's method, and our own script averages over energy, so counts and shares are approximate.", "A shell's centre is the mean energy of the middle 80% of its filled states, over all its element's atoms, and its marks are the means around their 10% and 90% points. Its count includes its share of the bonds, so a formally empty shell has one too.", "What a shell has below the lowest energy that is counted, as in the 2s bands of N, O and F, is left out, so its count can be short.", "Energies are from the valence-band top, and states are counted down to −12 eV. A shell may have gaps between its marks, so its centre is a mean and needn't be a level. Weight in a distant band can pull a mark far out, and the centre too.", "The shares of the highest filled and the lowest empty state are means over any states that are degenerate with them. Those within 0.3 eV can differ, since a flatter band nearby can outweigh that state.", "The rest of the states lies in shells that aren't named, such as most elements' outer s, or in no orbital, as between the atoms. Most metals' empty p shells aren't projected on, so their neighbours' counts and shares take in part of that weight.", "The remaining notes are on the crystal's structure and ground state.", "Without a U, the gap in r²SCAN+rVV10 of a compound with moments on an open d shell can be several times too narrow.", "r²SCAN+rVV10 can choose the wrong magnetic order, or give one to a crystal that really has none."], "caution": "The crystal's structure or ground state is in some doubt; see the notes after the results.", "values": {"filled_shells": {"N 2p": {"electrons_per_atom": 3.3, "centre_eV": -5.18, "lower_mark_eV": -8.9, "upper_mark_eV": -1.5}, "H 1s": {"electrons_per_atom": 0.6, "centre_eV": -5.87, "lower_mark_eV": -9.4, "upper_mark_eV": -3.2}, "Ni 3d": {"electrons_per_atom": 8.3, "centre_eV": -1.62, "lower_mark_eV": -4.3, "upper_mark_eV": -0.5}, "C 2p": {"electrons_per_atom": 2.8, "centre_eV": -5.37, "lower_mark_eV": -9.2, "upper_mark_eV": -1.9}, "O 2p": {"electrons_per_atom": 4.8, "centre_eV": -4.46, "lower_mark_eV": -8.4, "upper_mark_eV": -1.8}}, "shares_within_0.3_eV_of_the_valence_band_top_percent": {"Ni 3d": 35, "N 2p": 28, "O 2p": 19, "H 1s": 6, "C 2p": 5, "the rest": 6}, "shares_within_0.3_eV_of_the_conduction_band_bottom_percent": {"Ni 3d": 80, "O 2p": 8, "C 2p": 3, "N 2p": 3, "H 1s": 1, "the rest": 4}, "shares_of_the_highest_filled_state_percent": {"Ni 3d": 35, "N 2p": 30, "O 2p": 18, "H 1s": 6, "C 2p": 6, "the rest": 6}, "shares_of_the_lowest_empty_state_percent": {"Ni 3d": 80, "O 2p": 8, "C 2p": 4, "N 2p": 2, "H 1s": 1, "the rest": 4}, "other_spins_edge_below_the_valence_band_top_eV": 0.56, "other_spins_edge_above_the_conduction_band_bottom_eV": 0.75, "top_and_bottom_have_opposite_spins": true}, "structure": {"cell": {"a": 7.108, "b": 8.546, "c": 10.73, "alpha": 70.83, "beta": 83, "gamma": 84.66}, "sites": [["N", "1a", -0.0085, -0.0081, 0.0009], ["N", "1a", 0.2374, 0.4364, 0.7627], ["H", "1a", -0.0101, 0.8543, 0.2052], ["H", "1a", 0.0471, 0.6187, 0.8077], ["H", "1a", 0.1719, 0.6262, 0.5859], ["H", "1a", 0.1691, 0.8482, 0.9041], ["H", "1a", 0.2098, 0.5222, 0.9266], ["H", "1a", 0.2404, 0.4682, 0.4323], ["H", "1a", 0.2884, 0.6725, 0.7728], ["H", "1a", 0.266, 0.7271, 0.1101], ["H", "1a", 0.2856, 0.9495, 0.6654], ["H", "1a", 0.2891, 0.2834, 0.5604], ["H", "1a", 0.342, 0.1931, 0.0698], ["H", "1a", 0.341, 0.8294, 0.2114], ["H", "1a", 0.3713, 0.9197, 0.0358], ["H", "1a", 0.4415, 0.4506, 0.5158], ["H", "1a", 0.4428, 0.1379, 0.2483], ["H", "1a", 0.4846, 0.394, 0.8572], ["H", "1a", 0.5225, 0.0648, 0.4784], ["H", "1a", 0.5288, 0.4683, 0.6837], ["H", "1a", 0.548, 0.5174, 0.024], ["H", "1a", 0.5849, 0.8138, 0.3472], ["H", "1a", 0.6337, 0.7501, 0.8187], ["H", "1a", 0.6331, 0.6513, 0.1886], ["H", "1a", 0.6369, 0.9356, 0.7334], ["H", "1a", 0.7468, 0.5158, 0.9626], ["H", "1a", 0.7103, 0.9982, 0.9571], ["H", "1a", 0.731, 0.955, 0.1269], ["H", "1a", 0.7372, 0.7135, 0.5558], ["H", "1a", 0.8224, 0.3861, 0.246], ["H", "1a", 0.8437, 0.2257, 0.7156], ["H", "1a", 0.8843, 0.4964, 0.7135], ["H", "1a", 0.8817, 0.9718, 0.3928], ["H", "1a", 0.9428, 0.9082, 0.8455], ["H", "1a", 0.9727, 0.2835, 0.4572], ["H", "1a", 0.9601, 0.9008, 0.6216], ["H", "1a", 0.9533, 0.1552, 0.1693], ["H", "1a", 0.9633, 0.7467, 0.9985], ["Ni", "1a", 0.104, 0.2191, 0.8799], ["C", "1a", 0.019, 0.8648, 0.934], ["C", "1a", 0.0235, 0.9906, 0.4112], ["C", "1a", 0.0683, 0.9504, 0.5409], ["C", "1a", 0.0838, 0.9383, 0.1283], ["C", "1a", 0.0956, 0.095, 0.1673], ["C", "1a", 0.157, 0.0573, 0.3042], ["C", "1a", 0.172, 0.4905, 0.6252], ["C", "1a", 0.1937, 0.5712, 0.8207], ["C", "1a", 0.2488, 0.9765, 0.5652], ["C", "1a", 0.2774, 0.8489, 0.1195], ["C", "1a", 0.2945, 0.4177, 0.5293], ["C", "1a", 0.3372, 0.0839, 0.3293], ["C", "1a", 0.3825, 0.0428, 0.4593], ["C", "1a", 0.4411, 0.3863, 0.7653], ["C", "1a", 0.4783, 0.2057, 0.7715], ["C", "1a", 0.6734, 0.6993, 0.3688], ["C", "1a", 0.6974, 0.6081, 0.2813], ["C", "1a", 0.7344, 0.2115, 0.0092], ["C", "1a", 0.7592, 0.6431, 0.4866], ["C", "1a", 0.7866, 0.0296, 0.0274], ["C", "1a", 0.8052, 0.4583, 0.3136], ["C", "1a", 0.87, 0.4944, 0.5179], ["C", "1a", 0.8904, 0.401, 0.4315], ["C", "1a", 0.9662, 0.4397, 0.6441], ["O", "1a", 0.2042, 0.2121, 0.0629], ["O", "1a", 0.3427, 0.1111, 0.8195], ["O", "1a", 0.5711, 0.2492, 0.052], ["O", "1a", 0.6466, 0.5937, 0.9816], ["O", "1a", 0.6404, 0.1552, 0.7354], ["O", "1a", 0.6544, 0.8236, 0.7277], ["O", "1a", 0.8574, 0.3169, 0.9493], ["O", "1a", 0.976, 0.2626, 0.7047]], "relaxed_in": "r²SCAN+rVV10", "starting_structure": "a measured one from the Crystallography Open Database"}, "ground_state": {"method": "r²SCAN+rVV10", "program": "our DFT code", "energy_above_hull_meV_per_atom": 135, "magnetic_order": "ferromagnetic", "kind_of_order_is_decided_in_this_method": false}, "notes_on_the_results": {"notes": ["The remaining notes are on the crystal's structure and ground state.", "Its volume ends 7% smaller than in the measured structure from which it began. The calculation leaves out thermal and zero-point expansion.", "The magnetic order is undecided, since the lowest states are too close to rank with confidence. The spins lie 7.1 Å or more apart and hardly couple, so they would be paramagnetic at all but the lowest temperatures."]}, "run_times": {"this_property": ["Our DFT code, r²SCAN+rVV10 single point with density of states (71 atoms, 36 k-points, 336-point k-mesh for the density of states, spin-polarised): 21 min on 16 vCPUs (Intel Xeon)."]}}